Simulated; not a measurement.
{"formula": "MgZn3Al3", "space_group": "P6_3/m", "property": "electric field gradients and quadrupole couplings", "method": {"name": "r²SCAN", "program": "dft", "known_error": "In our tests on 74 crystals, 83 quadrupole couplings of various elements lay typically 10% from the measured ones, and within 25% four times in five, though small ones can be far off."}, "notes": ["The gradients are for atoms at rest. Vzz is the tensor's principal value of largest size. A coupling is the size of eQVzz/h, for the isotope's tabulated quadrupole moment Q (Stone, IAEA, INDC(NDS)-0833, 2021)."], "caution": "Some of these results are doubtful; see the notes after them.", "structure": {"cell": {"a": 7.688, "c": 4.41}, "sites": [["Mg", "2c", "1/3", "2/3", 0.25], ["Zn", "6h", 0.4829, 0.0897, 0.25], ["Al", "6h", 0.2222, 0.2189, 0.25]], "relaxed_in": "r²SCAN", "starting_structure": "a calculated one from the Alexandria database"}, "values": {"sites": {"Mg": {"Vzz_1e21_V_per_m2": -0.36, "asymmetry": 0.0, "isotope": "25Mg", "quadrupole_coupling_size_MHz": 1.74, "highest_NQR_line_MHz": 0.521}, "Zn": {"Vzz_1e21_V_per_m2": 2.33, "asymmetry": 0.38, "isotope": "67Zn", "quadrupole_coupling_size_MHz": 6.86, "highest_NQR_line_MHz": 2.0}, "Al": {"Vzz_1e21_V_per_m2": -0.39, "asymmetry": 0.88, "Vzz_axis": "along c", "isotope": "27Al", "quadrupole_coupling_size_MHz": 1.4, "highest_NQR_line_MHz": 0.376}}}, "ground_state": {"method": "r²SCAN", "program": "dft", "energy_above_hull_meV_per_atom": 108, "magnetic_order": "none"}, "notes_on_the_results": {"notes": ["At Al, a coarser mesh of k-points changes the gradient by 23%.", "By Löwdin's projections, Al's p orbital along the axis of Vzz holds 0.82 electrons, and the two across it 0.89 each on average. These counts move charge from anions to cations, so they compare only between sites with like neighbours, and to about 0.03 electron. In our tests an imbalance of under 0.2 electron followed the gradient poorly.", "At Mg and Zn, a coarser mesh of k-points may change the gradient by up to a quarter, or by 0.04 × 10²¹ V/m² where it is small.", "Where the asymmetry is near 1, Vzz's sign and axis say little."]}, "run_times": {"this_property": ["r²SCAN single point with electric field gradients, 2 runs (14 atoms): 6 s (539 k-points) and 12 s (1,125 k-points) on 16 vCPUs (AMD EPYC).", "r²SCAN single point (14 atoms, 539 k-points): 6 s on 16 vCPUs (AMD EPYC).", "Together these used 6.4 vCPU-minutes."]}}